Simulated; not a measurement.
{"formula": "BaYCuTe2Se", "space_group": "Cmcm", "property": "point defect", "of": {"defect": "Cu vacancy"}, "method": {"name": "HSE06 supercell at one k-point, with the atoms held where r²SCAN+rVV10 left them after a search in PBEsol, and corrected for its size", "program": "VASP 6.6.1, with our DFT code for the band gap and the permittivities, and pydefect 0.10.1 for the correction"}, "notes": ["Charges from +1 to −1 were calculated, in a supercell of 48 atoms whose images lie 9.8 Å apart. There, at one mean-value k-point, away from Γ, VASP relaxed seven defect structures with PBEsol, and then, with r²SCAN+rVV10, the best at each charge that the defect held. A relaxation stops, often at its first step in the second functional, once it is predicted to gain under 4 meV more in the first or 8 meV in the second, and that gain is counted. One that runs out of steps may have up to 50 meV left. The size correction (after Kumagai and Oba) uses a static permittivity of 13.5 to 15.3 by axis.", "A shallow level's depth isn't the hybrid's own, since the model takes its mass and permittivity from the study in r²SCAN.", "The remaining notes are on the crystal's structure and ground state.", "r²SCAN+rVV10 puts Cu's and Ag's filled d levels too high, so such a compound's gap is typically 0.6 to 1.1 eV too narrow, and can close.", "With spin–orbit coupling a gap in r²SCAN+rVV10 is usually too narrow, so it needn't be nearer the real one than the gap without."], "caution": "Some of these results are doubtful; see the notes after them.", "values": {"host_band_gap_eV": 1.27, "stable_charges": [0, -1], "transition_levels": [{"charges": "0/-1", "above_valence_band_eV": 0.03, "below_conduction_band_eV": 1.24, "kind": "shallow acceptor"}]}, "structure": {"cell": {"a": 4.327, "b": 14.663, "c": 10.849}, "sites": [["Ba", "4c", 0, 0.2693, 0.25], ["Y", "4a", 0, 0, 0], ["Cu", "4c", 0, 0.5293, 0.25], ["Te", "8f", 0, 0.3595, 0.5609], ["Se", "4c", 0, 0.9383, 0.25]], "relaxed_in": "r²SCAN+rVV10", "starting_structure": "a calculated one from the Open Quantum Materials Database"}, "ground_state": {"method": "r²SCAN+rVV10", "program": "our DFT code", "energy_above_hull_meV_per_atom": 0, "magnetic_order": "none"}, "notes_on_the_results": {"notes": ["VASP then ran HSE06 on three of the defect's structures and on the perfect cell, with the atoms held. Those are the states that were stable in r²SCAN or might become so, and the hybrid hasn't tested any other charge. The valence-band top is the perfect cell's highest level, moved by r²SCAN's step from its k-point to the true top, and the gap of 1.3 eV is HSE06's by our DFT code. These values leave out spin–orbit coupling, which narrows the ground state's gap by 0.14 eV.", "As the Fermi level rises through the gap, the defect's charge goes from 0 to −1. (0/−1) is shallow: no deeper state of its hole was found, and a hydrogen-like model with a calculated band mass of 0.46 free-electron masses binds it by roughly 0.03 eV. No positive state was found to be stable in the gap (though the crossing (+1/−1) lies only 0.03 eV inside the valence band).", "Counting from the valence-band top, the study from r²SCAN+rVV10's energies, in the same gap, has (0/−1) shallow, about 0.03 eV from the valence-band top by a hydrogen-like model.", "At a charge of −1, its 2 nearest Se (at first 2.54 Å away) move about 0.15 Å outwards, and its 2 nearest Te (at first 2.62 Å away) move by under 0.05 Å on average.", "In HSE06 some of the charge is in a band at a charge of 0, so that state is left out.", "These further numbers aren't settled. A state at a charge of 0 isn't counted, since some of the charge is in a band. If it is counted, then by HSE06's own states, at +1, 0 and −1, (0/−1) lies 0.09 eV inside the valence band. The energy of so spread a hole depends on the cell. At its one k-point, the perfect crystal's highest filled level lies 0.29 eV below the valence-band top, and the hole gains up to 0.10 eV by exchange with itself."], "on_the_method": {"known_error": "This sort of defect wasn't checked systematically, but donors' levels deeper than 0.1 eV were 0.3 eV from measured ones on average, and anion vacancies' 0.5 eV."}}, "run_times": {"this_property": ["Our DFT code, r²SCAN single point, 2 runs (12 atoms): 13 s (48 k-points) and 18 s (120 k-points) on 4 vCPUs (AMD EPYC).", "Our DFT code, r²SCAN single point with band energies (12 atoms, 80 k-points, bands at 71 k-points): 13 s on 16 vCPUs (AMD EPYC).", "Our DFT code, r²SCAN single point with band energies (12 atoms, 80 k-points, bands at 15 k-points): 19 s on 4 vCPUs (AMD EPYC).", "Our DFT code, HSE06 single point with band energies (12 atoms, 60 k-points, bands at 2 k-points): 3.5 min on 16 vCPUs (Intel Xeon).", "Our DFT code, HSE06 single point (12 atoms, 60 k-points): 2.0 min on 16 vCPUs (Intel Xeon).", "Our DFT code, r²SCAN single point with band energies (12 atoms, 81 k-points, bands at 4 k-points): 17 s on 4 vCPUs (Intel Xeon).", "Our DFT code, r²SCAN DFPT Γ-point phonons, permittivity and Born charges with their ground state (12 atoms, 80 k-points, 240-point k-mesh for the density and further k-points of its own for the field's response): 2.9 min on 16 vCPUs (Intel Xeon).", "pydefect, finite-size charge corrections, 12 runs: 2 to 5 s each on 4 vCPUs (AMD EPYC), summing to 37 s.", "Its runs, timed or not, include those on the perfect crystal, and the semilocal search for the defect's structures."]}}